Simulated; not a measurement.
{"formula": "Y2O2(O2)", "space_group": "C2/m", "property": "Seebeck coefficient against doping and temperature", "of": {"carriers": "electrons"}, "method": {"name": "Boltzmann equation at a constant relaxation time, on r²SCAN's bands with spin–orbit coupling", "program": "The DFT code and BoltzTraP2 26.3.1"}, "notes": ["BoltzTraP2 interpolated the bands from 428 k-points that symmetry leaves distinct, and misses further points near the edges by about 1 meV.", "Each mass is that of one parabolic band with as many electrons and the same conductivity or Seebeck coefficient.", "The values without an axis are for grains of all orientations side by side. In so low a symmetry the axes are the conductivity's principal ones, which are found anew at each doping and temperature.", "While one sign of carrier conducts, the coefficient depends on how the relaxation time changes with energy, and not on its length. The second set of values has scattering in proportion to the density of states, which in doped crystals missed measurements by more, nearly always falling short, and sometimes had the wrong sign.", "Doping only moves the Fermi level in the static crystal's bands, which is crude at 10²¹ per cm³. Phonon drag and polarons are left out, and whether the crystal can be so doped or so heated isn't calculated.", "The remaining notes are on the crystal's structure and ground state.", "The gap in r²SCAN is typically 20 to 30% too narrow, by our tests."], "caution": "Some of these results are doubtful; see the notes after them.", "structure": {"cell": {"a": 6.697, "b": 3.751, "c": 6.188, "beta": 96.79}, "sites": [["Y", "4i", 0.1875, 0, 0.2294], ["O", "4i", 0.1477, 0, 0.8546], ["O", "4i", 0.4104, 0, 0.559]], "relaxed_in": "r²SCAN", "starting_structure": "a calculated one from the Open Quantum Materials Database"}, "values": {"net_doping_per_cm3": [1e+18, 1e+19, 1e+20, 1e+21], "seebeck_coefficient_microvolt_per_K": {"300 K": [-615, -418, -237, -119], "600 K": [-756, -558, -363, -187], "900 K": [-813, -615, -417, -226]}, "seebeck_coefficient_with_scattering_by_density_of_states_microvolt_per_K": {"300 K": [-522, -325, -140, -15], "600 K": [-642, -444, -250, -85], "900 K": [-719, -521, -324, -143]}, "seebeck_coefficient_by_axis_microvolt_per_K": {"best conducting": {"300 K": [-613, -417, -234, -117], "600 K": [-754, -556, -361, -186], "900 K": [-811, -613, -415, -224]}, "second": {"300 K": [-616, -419, -238, -117], "600 K": [-753, -555, -360, -183], "900 K": [-811, -613, -416, -224]}, "third": {"300 K": [-634, -438, -264, -153], "600 K": [-789, -591, -395, -211], "900 K": [-835, -637, -439, -244]}}, "conductivity_over_relaxation_time_1e18_per_ohm_m_s": {"300 K": [0.02, 0.2, 2.0, 16], "600 K": [0.015, 0.15, 1.4, 13], "900 K": [0.011, 0.11, 1.1, 9.9]}, "conductivity_over_relaxation_time_by_axis_1e18_per_ohm_m_s": {"best conducting": {"300 K": [0.041, 0.41, 4.0, 32], "600 K": [0.029, 0.29, 2.8, 25], "900 K": [0.021, 0.21, 2.1, 19]}, "second": {"300 K": [0.016, 0.16, 1.6, 13], "600 K": [0.012, 0.12, 1.2, 10], "900 K": [0.0087, 0.087, 0.86, 7.9]}, "third": {"300 K": [0.0031, 0.031, 0.31, 3.3], "600 K": [0.0029, 0.029, 0.29, 2.8], "900 K": [0.0025, 0.025, 0.25, 2.4]}}, "fermi_level_above_the_conduction_band_bottom_eV": {"300 K": [-0.11, -0.05, 0.02, 0.11], "600 K": [-0.31, -0.19, -0.07, 0.07], "900 K": [-0.54, -0.36, -0.18, 0.01]}, "conductivity_mass_in_electron_masses": {"300 K": [1.4, 1.4, 1.4, 1.8], "600 K": [1.9, 1.9, 2.0, 2.2], "900 K": [2.6, 2.6, 2.6, 2.9]}, "seebeck_mass_in_electron_masses": {"300 K": [2.6, 2.6, 2.8, 4.5], "600 K": [3.8, 3.8, 3.9, 4.3], "900 K": [4.0, 4.0, 4.0, 4.0]}, "highest_power_factor_over_relaxation_time_1e10_W_per_m_K2_s": {"300 K": 23, "600 K": 44, "900 K": 50}, "doping_at_that_power_factor_per_cm3": {"300 K": 1e+21, "600 K": 1e+21, "900 K": 1e+21}, "seebeck_coefficient_at_that_power_factor_microvolt_per_K": {"300 K": -119, "600 K": -187, "900 K": -226}, "gap_of_these_bands_eV": 4.36}, "ground_state": {"method": "r²SCAN", "program": "dft", "energy_above_hull_meV_per_atom": 1, "magnetic_order": "none"}, "notes_on_the_results": {"notes": ["The bands have a gap of 4.36 eV, against a gap of 4.36 eV without spin–orbit coupling.", "Within 0.3 eV of their bottom, the conduction bands have minima at the zone-boundary point k = (0, 0, 0.5) (one valley) and at a point near k = (1, 0.26, −0.5) (2 valleys, 0.10 eV higher). Here k is in the reciprocal axes of the conventional cell. Valleys with a barrier of under 15 meV between them count as one.", "The highest power factor is sought among the dopings of 10¹⁷ to 10²¹ per cm³ that give the coefficient the carriers' own sign, and leave the Fermi level within 0.5 eV of the gap. At 300, 600 and 900 K it is still rising at one of those limits."], "on_the_method": {"known_error": "In our only tests with gaps over 1 eV in r²SCAN, on three oxides and TiCoSb, whose gaps reach 2.2 eV, it fell short of all 14 measured coefficients, typically by a third."}}, "run_times": {"this_property": ["r²SCAN+SOC single point with band energies, 2 runs (6 atoms, 120 k-points): 9 s (bands at 141 k-points) and 12 s (bands at 302 k-points) on 16 vCPUs (AMD EPYC).", "r²SCAN+SOC single point with band energies (6 atoms, 120 k-points, bands at 25 k-points): 10 s on 4 vCPUs (AMD EPYC).", "BoltzTraP2, band interpolation and Boltzmann transport (6 atoms, 6 bands, 428 irreducible k-points): 10 s on 4 vCPUs (Intel Xeon).", "BoltzTraP2, band interpolation and search for valleys (6 atoms, 6 bands, 428 irreducible k-points): 6 s on 4 vCPUs (Intel Xeon).", "Together these used 7.3 vCPU-minutes."]}}